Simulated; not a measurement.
{"series": "added I (3/2 for each (1×1) cell), on bare (100) faces of the class: group IV", "what_changes": "the material, and with it the slab's cell and thickness", "about": "These values are gathered from the members' own records, and the series may have further members that aren't given here. A pair of members is compared in the methods that have both. The methods disagree on it if two put it in opposite orders, each by more than any stated margin, and it's otherwise too close to tell if one is within that margin. Signs are counted likewise. A percentage is null where the mean size is within the margin. Agreement between methods doesn't show that they're right.", "quantities": [{"quantity": "the mean energy of 1/2 I₂(g) → I(surface), in eV", "methods_and_checks": ["r²SCAN+rVV10, on the lowest structures that a search on learned potentials and DFT's relaxations found. A mean or a change counts from the starting surface. RPBE, rev-vdW-DF2 and HSE06 are single points on the r²SCAN+rVV10 structures and lattice, and of those only rev-vdW-DF2 has dispersion. The cell keeps the untreated lattice, so a modified layer can be strained. Energies have no zero-point, thermal or spin–orbit terms, and none is a barrier. Against measurements, r²SCAN+rVV10 overbound atoms on metals by a mean 12% of their bonds (28% for halogens), where RPBE erred by 5%, and its shifts of levels were off by 38%. Both missed our marks. No binding energy was checked on a semiconductor."], "members": [{"member": "bare Ge(100), with buckled dimers (p(2×2)), at 9.4 per nm²", "note": "Back bonds broken in the cell: 8. Added atoms that lie beneath a neighbour: 0. Atoms other than H, N, O, S and halogens that lie over 1.2 Å from the starting places that they best match: 5 Ge (up to 5.3 Å; 4 lifted by over 1.5 Å, and at most 3.6). New bonds among the surface's own atoms: 5 Ge–Ge.", "r²SCAN+rVV10": -1.15, "RPBE": -0.65, "rev-vdW-DF2": -1.05, "HSE06": -0.89}, {"member": "bare Si(100), with buckled dimers (p(2×2)), at 10.2 per nm²", "note": "Back bonds broken in the cell: 6. Added atoms that lie beneath a neighbour: 0. Atoms other than H, N, O, S and halogens that lie over 1.2 Å from the starting places that they best match: 2 Si (up to 5.1 Å; 2 lifted by over 1.5 Å, and at most 3.6). New bonds among the surface's own atoms: 4 Si–Si.", "r²SCAN+rVV10": -1.32, "RPBE": -0.75, "rev-vdW-DF2": -1.19, "HSE06": -1.04}], "agreement": {"margin": 0.03, "all methods": {"on_each_member's_sign": {"agree": 2, "disagree": 0}, "on_each_pair's_order": {"agree": 1, "disagree": 0}}, "RPBE against r²SCAN+rVV10": {"on_each_member's_sign": {"agree": 2, "disagree": 0}, "on_each_pair's_order": {"agree": 1, "disagree": 0}, "mean_difference": 0.535, "mean_absolute_difference_as_percent_of_the_mean_size": 43.3, "mean_absolute_difference_in_changes_between_members_as_percent_of_their_mean_size": 41.2}, "rev-vdW-DF2 against r²SCAN+rVV10": {"on_each_member's_sign": {"agree": 2, "disagree": 0}, "on_each_pair's_order": {"agree": 1, "disagree": 0}, "mean_difference": 0.115, "mean_absolute_difference_as_percent_of_the_mean_size": 9.3, "mean_absolute_difference_in_changes_between_members_as_percent_of_their_mean_size": 17.6}, "HSE06 against r²SCAN+rVV10": {"on_each_member's_sign": {"agree": 2, "disagree": 0}, "on_each_pair's_order": {"agree": 1, "disagree": 0}, "mean_difference": 0.27, "mean_absolute_difference_as_percent_of_the_mean_size": 21.9, "mean_absolute_difference_in_changes_between_members_as_percent_of_their_mean_size": 11.8}}}, {"quantity": "the rise of the vacuum level over the slab's inside, in eV", "methods_and_checks": ["r²SCAN+rVV10, on the lowest structures that a search on learned potentials and DFT's relaxations found. A mean or a change counts from the starting surface. RPBE, rev-vdW-DF2 and HSE06 are single points on the r²SCAN+rVV10 structures and lattice, and of those only rev-vdW-DF2 has dispersion. The cell keeps the untreated lattice, so a modified layer can be strained. Energies have no zero-point, thermal or spin–orbit terms, and none is a barrier. Against measurements, r²SCAN+rVV10 overbound atoms on metals by a mean 12% of their bonds (28% for halogens), where RPBE erred by 5%, and its shifts of levels were off by 38%. Both missed our marks. No binding energy was checked on a semiconductor. A rebuilt layer's shift of levels depends on the structure that its search ended in, which all the methods share. In 76 such layers a second search moved it by a mean 22% (0.24 eV) in r²SCAN+rVV10, and by up to 2 eV, with a change of sign. It moved 78 plain overlayers' shifts by a mean 4%, and seven of those by 0.05 to 0.5 eV."], "members": [{"member": "bare Ge(100), with buckled dimers (p(2×2)), at 9.4 per nm²", "r²SCAN+rVV10": 1.0, "RPBE": 1.02, "rev-vdW-DF2": 1.02, "HSE06": 1.15}, {"member": "bare Si(100), with buckled dimers (p(2×2)), at 10.2 per nm²", "r²SCAN+rVV10": 0.21, "RPBE": 0.2, "rev-vdW-DF2": 0.25, "HSE06": 0.26}], "agreement": {"margin": 0.03, "all methods": {"on_each_member's_sign": {"agree": 2, "disagree": 0}, "on_each_pair's_order": {"agree": 1, "disagree": 0}}, "RPBE against r²SCAN+rVV10": {"on_each_member's_sign": {"agree": 2, "disagree": 0}, "on_each_pair's_order": {"agree": 1, "disagree": 0}, "mean_difference": 0.005, "mean_absolute_difference_as_percent_of_the_mean_size": 2.5, "mean_absolute_difference_in_changes_between_members_as_percent_of_their_mean_size": 3.8}, "rev-vdW-DF2 against r²SCAN+rVV10": {"on_each_member's_sign": {"agree": 2, "disagree": 0}, "on_each_pair's_order": {"agree": 1, "disagree": 0}, "mean_difference": 0.03, "mean_absolute_difference_as_percent_of_the_mean_size": 5.0, "mean_absolute_difference_in_changes_between_members_as_percent_of_their_mean_size": 2.5}, "HSE06 against r²SCAN+rVV10": {"on_each_member's_sign": {"agree": 2, "disagree": 0}, "on_each_pair's_order": {"agree": 1, "disagree": 0}, "mean_difference": 0.1, "mean_absolute_difference_as_percent_of_the_mean_size": 16.5, "mean_absolute_difference_in_changes_between_members_as_percent_of_their_mean_size": 12.7}}}]}